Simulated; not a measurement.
{"formula": "Cs2KPa3S8", "space_group": "Cm", "property": "magnetic ground state among collinear orders", "method": {"name": "r²SCAN+rVV10", "program": "dft", "known_error": "On compounds of Ce, Yb and the actinides in our tests, it told rightly whether a magnet has a net moment or is an antiferromagnet in 29 of 41, and gave moments to 30 of 43 that have no magnetic order. Its competing phases and elements may have used any of our builds. Put on one zero, their energies agreed within 0.13 meV per atom in nine of ten, but about one magnetic run in fifty ended in another state."}, "notes": ["The moments are spins alone, and a site's is that within a sphere whose radius is about 0.4 of its atom's shortest bond.", "A label such as Pa1 counts that element's sites, in the structure's order.", "The values with spin–orbit coupling rest on a further run, with no atom moved and the spins started along c. All the others leave it out.", "The polarisation is averaged over about 0.1 eV.", "Few compounds of Pa have been made, so a missing competing phase is likelier than usual.", "A partly filled 5f shell has several states in r²SCAN, and a calculation can end in one that is up to 0.1 eV per atom above the lowest, with another gap and another ranking of the magnetic orders. An order of the 5f electrons can distort a crystal far more here than it really does: in our tests it strained a cubic one by 3.5%.", "The moments on protactinium are the spins alone, without the orbital moment, which opposes the spin and is usually as large or larger. The real moments on protactinium, and their order, may be quite different, or they may vanish.", "r²SCAN+rVV10 can give a metal moments that are too large, or that the real one lacks, and can choose the wrong order."], "caution": "Some of these results are doubtful; see the notes after them.", "structure": {"cell": {"a": 14.473, "b": 8.113, "c": 9.32, "beta": 119.09}, "sites": [["Cs", "2a", 0, 0, 0], ["Cs", "2a", 0.3655, 0, 0.0835], ["K", "2a", 0.6233, 0, 0.8741], ["Pa", "2a", 0.9992, 0, 0.4982], ["Pa", "4b", 0.2497, 0.2507, 0.4982], ["S", "2a", 0.2191, 0, 0.6724], ["S", "2a", 0.2563, 0, 0.3202], ["S", "2a", 0.7435, 0, 0.6811], ["S", "2a", 0.777, 0, 0.3139], ["S", "4b", 0.0408, 0.2332, 0.3327], ["S", "4b", 0.4604, 0.2656, 0.6693]], "relaxed_in": "r²SCAN+rVV10", "starting_structure": "a calculated one from the Alexandria database"}, "values": {"magnetic_order": "ferromagnetic", "kind_of_order_is_decided_in_this_method": false, "net_moment_μB_per_formula_unit": 2.0, "magnetisation_T": 0.049, "site_moments_μB": {"Pa1": 0.79, "Pa2": 0.5}, "spin_polarisation_at_fermi_level_percent": 100, "whole_band_gap_of_the_insulating_spin_eV": 2.46, "with_spin_orbit": {"sizes_of_spin_moments_μB": {"Pa": {"from": 0.43, "to": 0.67}}, "net_spin_moment_μB_per_formula_unit": 1.74}, "without_it_on_the_same_k_points": {"sizes_of_spin_moments_μB": {"Pa": {"from": 0.51, "to": 0.77}}, "net_spin_moment_μB_per_formula_unit": 2.0}, "list_of_orders_from_another_structure_or_filling": [{"order": "spins opposed in none of the Pa–Pa pairs at 4.08 Å, 2/3 at 4.12 Å and 2/3 at 8.51 Å", "energy_meV_per_magnetic_atom": -4.9}, {"order": "spins opposed in 2/3 of the Pa–Pa pairs at 4.08 Å, none at 4.12 Å and 1/3 at 8.51 Å", "energy_meV_per_magnetic_atom": -2.2}, {"order": "parallel spins", "energy_meV_per_magnetic_atom": 0}, {"order": "spins opposed in none of the Pa–Pa pairs at 4.08 Å, none at 4.12 Å and all at 8.51 Å", "energy_meV_per_magnetic_atom": 0.0}]}, "ground_state": {"method": "r²SCAN+rVV10", "program": "dft", "energy_above_hull_meV_per_atom": 115}, "notes_on_the_results": {"notes": ["By their coarse meshes of k-points, the list's energies can be several meV off.", "The runs in the list of orders had another structure, spin state or filling of the orbitals than the ground state, so their energies don't measure the coupling of its spins.", "The crystal's relaxation began in space group R3m with 14 atoms in the primitive cell, and didn't keep that symmetry.", "The magnetic order is undecided, since an order that lay near or below parallel spins in rougher runs has no final run on this structure. The values are for the lowest that has one.", "This is the lowest state found from seven collinear starts. The list's distances and energies, per Pa, are from rougher runs with fewer k-points, on the structure to which parallel spins first relaxed. With the two compared states relaxed and with the full k-points, the best other state (spins opposed in 2/3 of the pairs at 4.08 Å, 2/3 at 4.12 Å and 2/3 at 8.51 Å) lies 5.9 meV per Pa higher. The list leaves out further states, from +5.7 up.", "Parallel spins gain 26 meV per Pa by a distortion that changes the crystal's symmetry, to which an opposed order led. Much of that gain may come from another filling of the f orbitals, and not from the atoms' moves.", "Another order, which lay 4.9 meV per Pa below parallel spins in the rougher runs, has no final run on this state's structure. So their lead may be smaller.", "The ground state's Fermi level lies about 0.3 eV above a gap of about 1.5 eV, with 2 electrons between them for every 14 atoms. It is a half-metal, with its gap in the minority spin. r²SCAN puts the filled 5f levels of protactinium too high and the empty ones too low, which can close a gap, and then makes its magnetic order and spin polarisation unreliable."]}}